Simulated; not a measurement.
{"formula": "OsBr5", "space_group": "P-1", "property": "altermagnetism and spin splitting", "method": {"name": "r²SCAN+rVV10", "program": "dft", "known_error": "Its classing of a given order agreed with a second analysis for all 137 antiferromagnets in our tests, so it is as sure as the calculated order and structure."}, "notes": ["These values belong to the calculated collinear order, which may well not be the real one, and another order would have others.", "The values leave out spin–orbit coupling.", "The remaining notes are on the crystal's structure and ground state.", "Without a U, the gap in r²SCAN+rVV10 of a compound with moments on an open d shell can be several times too narrow.", "With spin–orbit coupling a gap in r²SCAN+rVV10 is usually too narrow, so it needn't be nearer the real one than the gap without.", "The magnetic orders were compared without spin–orbit coupling, which is strong on Os, and can change which is lowest.", "r²SCAN+rVV10 can choose the wrong magnetic order, or give one to a crystal that really has none."], "caution": "The crystal's structure or ground state is in some doubt; see the notes after the results.", "structure": {"cell": {"a": 6.345, "b": 6.928, "c": 9.361, "alpha": 109, "beta": 90.65, "gamma": 116.96}, "sites": [["Os", "2i", 0.1038, 0.2128, 0.2154], ["Br", "2i", 0.0741, 0.8132, 0.5636], ["Br", "2i", 0.1205, 0.6117, 0.8484], ["Br", "2i", 0.2509, 0.1891, 0.9556], ["Br", "2i", 0.3158, 0.0121, 0.255], ["Br", "2i", 0.4539, 0.5852, 0.3389]], "relaxed_in": "r²SCAN+rVV10", "starting_structure": "a calculated one from the Open Quantum Materials Database"}, "values": {"is_altermagnet": false, "largest_spin_moment_within_a_sphere_μB": 1.44}, "ground_state": {"method": "r²SCAN+rVV10", "program": "dft", "energy_above_hull_meV_per_atom": 0, "magnetic_order": "antiferromagnetic"}, "notes_on_the_results": {"notes": ["In the calculated order, spins are opposed in all of the Os–Os pairs at 3.91 Å. The real crystal's pattern can be another.", "It isn't an altermagnet, since a translation takes one spin's atoms to the other's, which makes the two spins' bands the same at every k-point. None of the orders that were searched is one.", "The remaining notes are on the crystal's structure and ground state.", "A non-collinear magnetic order, of which none was calculated, is likely to be lower."]}}